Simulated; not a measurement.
{"formula": "Ca3SnF2", "space_group": "Cmcm", "property": "elastic stiffness", "method": {"name": "r²SCAN, from the stresses under strains of about 1% with the atoms relaxed, at 0 K", "program": "dft", "known_error": "In our tests of r²SCAN on semiconductors and insulators without moments, the bulk modulus was typically 6% from the measured one (167 crystals), and the shear modulus 4%, mostly too high (57)."}, "notes": ["The constants are the independent ones, in Voigt's notation, with x along a and y in the plane of a and b.", "The first three moduli are a polycrystal's, as Hill's means of Reuss's and Voigt's bounds, and they give the sound speeds and the Debye temperature. The hydrostatic bulk modulus is a single crystal's, in the limit of zero pressure. The minimum conductivity is Cahill's estimate of what vibrations alone would carry in the same solid fully disordered, at high temperature, and isn't the crystal's.", "An elastically stable crystal can still have unstable vibrations.", "The values leave out spin–orbit coupling.", "The remaining notes are on the crystal's structure and ground state.", "The gap in r²SCAN is typically 20 to 30% too narrow, by our tests."], "values": {"bulk_modulus_GPa": 45.4, "shear_modulus_GPa": 28.3, "young_modulus_GPa": 70.4, "poisson_ratio": 0.24, "elastically_stable": true, "elastic_constants_GPa": {"C11": 74.9, "C12": 28.5, "C13": 29.7, "C22": 64.8, "C23": 30.1, "C33": 98.0, "C44": 31.6, "C55": 38.5, "C66": 25.4}, "density_g_per_cm3": 3.35, "hydrostatic_bulk_modulus_GPa": 44.8, "bulk_modulus_bounds_GPa": [44.8, 46.0], "shear_modulus_bounds_GPa": [27.6, 29.1], "universal_anisotropy_index": 0.29, "bulk_over_shear_modulus": 1.6, "young_moduli_along_x_y_z_GPa": [59.1, 49.9, 79.7], "linear_compressibilities_along_x_y_z_per_TPa": [7.7, 9.79, 4.87], "longitudinal_sound_speed_km_per_s": 4.98, "transverse_sound_speed_km_per_s": 2.91, "mean_sound_speed_km_per_s": 3.22, "debye_temperature_K": 338, "minimum_lattice_thermal_conductivity_W_per_m_K": 0.75}, "structure": {"cell": {"a": 8.976, "b": 11.615, "c": 5.262}, "sites": [["Ca", "4c", 0, 0.1114, 0.25], ["Ca", "8g", 0.2013, 0.3865, 0.25], ["Sn", "4c", 0, 0.6959, 0.25], ["F", "8e", 0.1529, 0, 0]], "relaxed_in": "r²SCAN", "starting_structure": "a calculated one from the Alexandria database"}, "ground_state": {"method": "r²SCAN", "program": "dft", "energy_above_hull_meV_per_atom": 8, "magnetic_order": "none"}, "run_times": {"this_property": ["r²SCAN relaxation in a fixed cell for the elastic constants, 7 runs (12 atoms, 72 k-points): from 8 s (2 steps) to 15 s (4 steps) on 16 vCPUs (AMD EPYC), summing to 82 s."]}}